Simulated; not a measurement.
{"formula": "NbS2F2", "space_group": "P-1", "property": "spin–orbit splittings at the band edges", "method": {"name": "r²SCAN with spin–orbit coupling", "program": "our DFT code", "known_error": "In our tests on 11 semiconductors with no atom heavier than tellurium, r²SCAN's split-off energies were typically 5% under the measured ones (in Carrier and Wei, arXiv:cond-mat/0403409), while its gaps are usually too narrow, and its spin splittings have had only one test against measurement (Sakano et al., arXiv:1205.3005)."}, "notes": ["The bands, and so the gap, were made self-consistent with spin–orbit coupling, with no atom moved.", "The crystal has an inversion, which with time reversal keeps every level twofold, so no band's spins are split.", "Coordinates of k are in the reciprocal axes of the conventional cell.", "The remaining notes are on the crystal's structure and ground state.", "The gap in r²SCAN+rVV10 is typically 20 to 30% too narrow, by our tests."], "structure": {"cell": {"a": 5.3, "b": 5.846, "c": 6.778, "alpha": 97.71, "beta": 109.86, "gamma": 116.85}, "sites": [["Nb", "2i", 0.1379, 0.2746, 0.5001], ["S", "2i", 0.2032, 0.9199, 0.3135], ["S", "2i", 0.2333, 0.1412, 0.8391], ["F", "2i", 0.2111, 0.6483, 0.6784], ["F", "2i", 0.3615, 0.4991, 0.3215]], "relaxed_in": "r²SCAN+rVV10", "starting_structure": "a guess, made by putting other elements into another crystal's structure, and relaxing or resizing it with learned potentials"}, "values": {"r²SCAN_gap_without_the_coupling_eV": 1.78, "r²SCAN_gap_with_the_coupling_eV": 1.78, "valence_top_at": "near k = (0.25, 0.17, −0.5)", "conduction_bottom_at": "near k = (−0.05, 0.03, 0.25)", "valence_spin_splitting_meV": 0, "valence_spin_splitting_coefficient_α_eV_Å": 0, "conduction_spin_splitting_meV": 0, "conduction_spin_splitting_coefficient_α_eV_Å": 0}, "ground_state": {"method": "r²SCAN+rVV10", "program": "our DFT code", "energy_above_hull_meV_per_atom": 14, "magnetic_order": "none"}, "repeats": [{"of": "a study of the band edges with spin–orbit coupling", "report": ["VASP calculated the crystal again in r²SCAN with spin–orbit coupling, self-consistently and with no atom moved. VASP's levels were taken at the k-points of our DFT code's edges. The bands without the coupling are our DFT code's.", "Band gap with the coupling: 1.78 eV, indirect, from a point near k = (0.25, 0.17, −0.5) to a point near k = (−0.05, 0.03, 0.25). Here k is in the reciprocal axes of the conventional cell.", "Without the coupling, neither edge is a threefold level that lies clear of the other bands, so no split-off energy is given.", "The crystal has an inversion, which with time reversal keeps every level twofold, so no band's spins are split."]}], "notes_on_the_results": {"notes": ["Without the coupling, neither edge is a threefold level that lies clear of the other bands, so no split-off energy is given."]}, "run_times": {"this_property": ["Our DFT code, r²SCAN single point (10 atoms, 60 k-points): 8 s on 4 vCPUs (AMD EPYC).", "Our DFT code, r²SCAN single point (10 atoms, 280 k-points): 10 s on 16 vCPUs (AMD EPYC).", "Our DFT code, r²SCAN single point with band energies (10 atoms, 60 k-points, bands at 204 k-points): 10 s on 16 vCPUs (AMD EPYC).", "Our DFT code, r²SCAN single point with band energies, 2 runs (10 atoms, 60 k-points): 9 s (bands at 15 k-points) and 12 s (bands at 45 k-points) on 4 vCPUs (AMD EPYC).", "Our DFT code, r²SCAN+SOC single point with band energies (10 atoms, 60 k-points, with a search for the band edges over many further k-points): 12 s on 16 vCPUs (AMD EPYC).", "Together these used 10 vCPU-minutes."]}}